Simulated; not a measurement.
{"series": "Crystals of M(C9H27Si4)(NMe2)3 (C9H27Si4 is C[Si](C)(C)[Si-]([Si](C)(C)C)[Si](C)(C)C; NMe2 is C[N-]C)", "what_changes": "the metal M, or the crystal's form", "about": "These values are gathered from the members' own records, and the series may have further members that aren't given here. A pair of members is compared in the methods that have both. The methods disagree on it if two put it in opposite orders, each by more than any stated margin, and it's otherwise too close to tell if one is within that margin. Signs are counted likewise. A percentage is null where the mean size is within the margin. Agreement between methods doesn't show that they're right.", "quantities": [{"quantity": "the static energy of sublimation, in kJ/mol", "methods_and_checks": ["Plane-wave PAW DFT in VASP 6.6.1, at 520 eV, without spin–orbit coupling. rev-vdW-DF2 relaxed the crystal, with its cell and in its starting symmetry unless a mode at Γ proved clearly unstable, and the free molecule. r²SCAN-D4, r²SCAN+rVV10 and, in all but the dearest crystals, PBE0-D4 are single points on those structures. The compound is taken to stay this crystal and to evaporate whole: melting, other crystal forms, the loss of a ligand and decomposition weren't calculated, so a value doesn't show that it can be sublimed. In a check against measurements, rev-vdW-DF2 met our marks for enthalpies and temperatures, but missed our mark for changes between like compounds. They're mostly halides, carbonyls, cyclopentadienyls and β-diketonates, with no amide or alkoxide. Some vibrations, single points and gases' shapes were redone after its first scores. On 69 measured crystals the enthalpy's mean error was 13% in rev-vdW-DF2, 13% in r²SCAN-D4, 19% in r²SCAN+rVV10 and 11% in PBE0-D4, with biases of +8%, +3%, +17% and +3%. Part of that is the measurements', as two of one compound differ by 13% on average, in the 39 that have several. In rev-vdW-DF2 the change between 92 like pairs was off by 14 kJ/mol (81% of its mean size), with the right sign in 40 of the 53 changes of 10 kJ/mol or more. On 29, the kelvins at which a measured pressure is reached were off by 8%, 12%, 8% and 12%, in that order of methods, and the pressures by a mean 1.0, 1.6, 1.0 and 1.7 powers of ten. For the 16 metal-organics, hypothetical packings included, log10 of the calculated pressure over the measured one averaged +1.2, +1.9, +0.1 and +2.4, and 9 M(acac)3's entropies of sublimation were 12 to 20% too high, which r²SCAN+rVV10's high enthalpies offset. Hypothetical packings were off by 24% in 25 enthalpies and 15% in 6 temperatures, in rev-vdW-DF2. The worst temperature, ZrBr4's, was off by -44%."], "members": [{"member": "Ti(C9H27Si4)(NMe2)3 in R3c, hypothetical, packed as its analogue in COD 4339766", "rev-vdW-DF2": 137.9, "r²SCAN-D4": 120.5, "r²SCAN+rVV10": 138.6, "PBE0-D4": 112.3}, {"member": "Hf(C9H27Si4)(NMe2)3 in R3c, COD 4339766", "rev-vdW-DF2": 139.4, "r²SCAN-D4": 120.7, "r²SCAN+rVV10": 140.9, "PBE0-D4": 113.7}], "agreement": {"margin": 2.0, "all methods": {"on_each_member's_sign": {"agree": 2, "disagree": 0}, "on_each_pair's_order": {"agree": 0, "disagree": 0, "too_close_to_tell": 1}}, "r²SCAN-D4 against rev-vdW-DF2": {"on_each_member's_sign": {"agree": 2, "disagree": 0}, "on_each_pair's_order": {"agree": 0, "disagree": 0, "too_close_to_tell": 1}, "mean_difference": -18.1, "mean_absolute_difference_as_percent_of_the_mean_size": 13.0, "mean_absolute_difference_in_changes_between_members_as_percent_of_their_mean_size": null}, "r²SCAN+rVV10 against rev-vdW-DF2": {"on_each_member's_sign": {"agree": 2, "disagree": 0}, "on_each_pair's_order": {"agree": 0, "disagree": 0, "too_close_to_tell": 1}, "mean_difference": 1.1, "mean_absolute_difference_as_percent_of_the_mean_size": 0.8, "mean_absolute_difference_in_changes_between_members_as_percent_of_their_mean_size": null}, "PBE0-D4 against rev-vdW-DF2": {"on_each_member's_sign": {"agree": 2, "disagree": 0}, "on_each_pair's_order": {"agree": 0, "disagree": 0, "too_close_to_tell": 1}, "mean_difference": -25.7, "mean_absolute_difference_as_percent_of_the_mean_size": 18.5, "mean_absolute_difference_in_changes_between_members_as_percent_of_their_mean_size": null}}}, {"quantity": "the temperature at which the crystal's vapour pressure is 133 Pa, in K", "methods_and_checks": ["Plane-wave PAW DFT in VASP 6.6.1, at 520 eV, without spin–orbit coupling. rev-vdW-DF2 relaxed the crystal, with its cell and in its starting symmetry unless a mode at Γ proved clearly unstable, and the free molecule. r²SCAN-D4, r²SCAN+rVV10 and, in all but the dearest crystals, PBE0-D4 are single points on those structures. The compound is taken to stay this crystal and to evaporate whole: melting, other crystal forms, the loss of a ligand and decomposition weren't calculated, so a value doesn't show that it can be sublimed. Every method shares rev-vdW-DF2's harmonic vibrations. The crystal has no thermal expansion or disorder, which overstates the entropy of sublimation and the pressure. The gas is ideal, with one conformer and any mirror image. Above its melting point the real pressure is the liquid's, which is lower. In a check against measurements, rev-vdW-DF2 met our marks for enthalpies and temperatures, but missed our mark for changes between like compounds. They're mostly halides, carbonyls, cyclopentadienyls and β-diketonates, with no amide or alkoxide. Some vibrations, single points and gases' shapes were redone after its first scores. On 69 measured crystals the enthalpy's mean error was 13% in rev-vdW-DF2, 13% in r²SCAN-D4, 19% in r²SCAN+rVV10 and 11% in PBE0-D4, with biases of +8%, +3%, +17% and +3%. Part of that is the measurements', as two of one compound differ by 13% on average, in the 39 that have several. In rev-vdW-DF2 the change between 92 like pairs was off by 14 kJ/mol (81% of its mean size), with the right sign in 40 of the 53 changes of 10 kJ/mol or more. On 29, the kelvins at which a measured pressure is reached were off by 8%, 12%, 8% and 12%, in that order of methods, and the pressures by a mean 1.0, 1.6, 1.0 and 1.7 powers of ten. For the 16 metal-organics, hypothetical packings included, log10 of the calculated pressure over the measured one averaged +1.2, +1.9, +0.1 and +2.4, and 9 M(acac)3's entropies of sublimation were 12 to 20% too high, which r²SCAN+rVV10's high enthalpies offset. Hypothetical packings were off by 24% in 25 enthalpies and 15% in 6 temperatures, in rev-vdW-DF2. The worst temperature, ZrBr4's, was off by -44%."], "members": [{"member": "Ti(C9H27Si4)(NMe2)3 in R3c, hypothetical, packed as its analogue in COD 4339766", "rev-vdW-DF2": 461.0, "r²SCAN-D4": 401.0, "r²SCAN+rVV10": 464.0, "PBE0-D4": 372.0}, {"member": "Hf(C9H27Si4)(NMe2)3 in R3c, COD 4339766", "rev-vdW-DF2": 457.0, "r²SCAN-D4": 393.0, "r²SCAN+rVV10": 462.0, "PBE0-D4": 370.0}], "agreement": {"margin": 5.0, "all methods": {"on_each_member's_sign": {"agree": 2, "disagree": 0}, "on_each_pair's_order": {"agree": 0, "disagree": 0, "too_close_to_tell": 1}}, "r²SCAN-D4 against rev-vdW-DF2": {"on_each_member's_sign": {"agree": 2, "disagree": 0}, "on_each_pair's_order": {"agree": 0, "disagree": 0, "too_close_to_tell": 1}, "mean_difference": -62.0, "mean_absolute_difference_as_percent_of_the_mean_size": 13.5, "mean_absolute_difference_in_changes_between_members_as_percent_of_their_mean_size": null}, "r²SCAN+rVV10 against rev-vdW-DF2": {"on_each_member's_sign": {"agree": 2, "disagree": 0}, "on_each_pair's_order": {"agree": 0, "disagree": 0, "too_close_to_tell": 1}, "mean_difference": 4.0, "mean_absolute_difference_as_percent_of_the_mean_size": 0.9, "mean_absolute_difference_in_changes_between_members_as_percent_of_their_mean_size": null}, "PBE0-D4 against rev-vdW-DF2": {"on_each_member's_sign": {"agree": 2, "disagree": 0}, "on_each_pair's_order": {"agree": 0, "disagree": 0, "too_close_to_tell": 1}, "mean_difference": -88.0, "mean_absolute_difference_as_percent_of_the_mean_size": 19.2, "mean_absolute_difference_in_changes_between_members_as_percent_of_their_mean_size": null}}}]}